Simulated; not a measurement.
{"formula": "SnAsSe3", "space_group": "P6_3mc", "property": "electric field gradients and quadrupole couplings", "method": {"name": "r²SCAN+rVV10", "program": "dft", "known_error": "In our tests on 74 crystals, 83 quadrupole couplings of various elements lay typically 10% from the measured ones, and within 25% four times in five, though small ones can be far off."}, "notes": ["The gradients are for atoms at rest. Vzz is the tensor's principal value of largest size. A coupling is the size of eQVzz/h, for the isotope's tabulated quadrupole moment Q (Stone, IAEA, INDC(NDS)-0833, 2021). A site's number counts its element's sites in the structure's order.", "Spin–orbit coupling is left out, which can move the gradients at and beside Sn. In our tests it moved some heavy elements' by next to nothing, and Bi's in Bi₂Se₃ by over half."], "caution": "Some of these results are doubtful; see the notes after them.", "values": {"sites": {"Sn": {"Vzz_1e21_V_per_m2": -0.48, "asymmetry": 0.0}, "As": {"Vzz_1e21_V_per_m2": -1.3, "asymmetry": 0.0, "Vzz_axis": "along c", "isotope": "75As", "quadrupole_coupling_size_MHz": 9.78, "highest_NQR_line_MHz": 4.89}, "Se1": {"Vzz_1e21_V_per_m2": -7.11, "asymmetry": 0.0}, "Se2": {"Vzz_1e21_V_per_m2": 6.68, "asymmetry": 0.0}, "Se3": {"Vzz_1e21_V_per_m2": 4.47, "asymmetry": 0.0}}}, "structure": {"cell": {"a": 3.86, "c": 18.965}, "sites": [["Sn", "2a", 0, 0, 0], ["As", "2b", "1/3", "2/3", 0.1916], ["Se", "2a", 0, 0, 0.2663], ["Se", "2b", "1/3", "2/3", 0.6], ["Se", "2b", "1/3", "2/3", 0.9182]], "relaxed_in": "r²SCAN+rVV10", "starting_structure": "a calculated one from the Alexandria database"}, "ground_state": {"method": "r²SCAN+rVV10", "program": "dft", "energy_above_hull_meV_per_atom": 81, "magnetic_order": "none"}, "notes_on_the_results": {"notes": ["By Löwdin's projections, As's p orbital along the axis of Vzz holds 0.93 electrons, and the two across it 0.91 each on average. These counts move charge from anions to cations, so they compare only between sites with like neighbours, and to about 0.03 electron. In our tests an imbalance of under 0.2 electron followed the gradient poorly.", "At Sn, Se1, Se2 and Se3, a coarser mesh of k-points may change the gradient by up to a quarter, or by 0.04 × 10²¹ V/m² where it is small."]}, "run_times": {"this_property": ["r²SCAN+rVV10 single point with electric field gradients, 2 runs (10 atoms): 27 s (1,156 k-points) and 31 s (2,205 k-points) on 16 vCPUs (AMD EPYC).", "r²SCAN+rVV10 single point (10 atoms, 507 k-points): 43 s on 4 vCPUs (AMD EPYC).", "Together these used 18 vCPU-minutes."]}}